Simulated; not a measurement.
{"formula": "GdCu2InO4", "space_group": "P-3m1", "property": "Mössbauer parameters", "of": {"nucleus": "155Gd"}, "method": {"name": "r²SCAN", "program": "dft", "known_error": "In our tests its isomer shifts missed 17 measured ones by 0.02 mm/s on average, of a range of 0.7."}, "notes": ["The parameters are for atoms at rest. Velocities are for the γ ray of 86.5 keV. The coupling is eQVzz, for the ground level's tabulated quadrupole moment Q of +1270 mb (Stone, IAEA, INDC(NDS)-0833, 2021).", "The isomer shift is against a source in SmPd₃, from the density at the nucleus by a straight line that is fitted to the measured shifts of 17 sites. Thirteen of those sites are in closely related silicides, and none is in an oxide. In our tests on three metals, Vzz was 0.4 to 1.6 times the measured one.", "Spin–orbit coupling is left out, which can move the gradients at and beside Gd and In. In our tests it moved some heavy elements' by next to nothing, and Bi's in Bi₂Se₃ by over half.", "The gradients are those of the magnetic state, whose order, uneven filling of the orbitals or slight distortion can give a site a gradient or an asymmetry that the structure's symmetry forbids.", "The remaining notes are on the crystal's structure and ground state.", "r²SCAN binds monovalent Cu in oxides too weakly against divalent Cu and the metal, by about 0.1 eV for each Cu atom in our test against measurement. So it makes Cu₂O unstable against CuO and Cu, though the real one is stable.", "The gap of an oxide of Zn, Cd, In or tetravalent Sn in r²SCAN is often half the real one.", "r²SCAN can choose the wrong magnetic order, or give one to a crystal that really has none."], "values": {"sites": {"Gd": {"isomer_shift_mm_per_s": 0.49, "quadrupole_coupling_mm_per_s": 7.8, "Vzz_1e21_V_per_m2": 17.7, "asymmetry": 0.0, "Vzz_axis": "along c"}}}, "structure": {"cell": {"a": 3.47, "c": 11.423}, "sites": [["Gd", "1a", 0, 0, 0], ["Cu", "2d", "1/3", "2/3", 0.2548], ["In", "1b", 0, 0, 0.5], ["O", "2d", "1/3", "2/3", 0.0966], ["O", "2d", "1/3", "2/3", 0.4142]], "relaxed_in": "r²SCAN", "starting_structure": "a calculated one from the Open Quantum Materials Database"}, "ground_state": {"method": "r²SCAN", "program": "dft", "energy_above_hull_meV_per_atom": 58, "magnetic_order": "antiferromagnetic"}, "notes_on_the_results": {"notes": ["No hyperfine field is given, since in our tests at Eu and Gd its contact part was 3 to 8 times the whole measured field."]}, "run_times": {"this_property": ["r²SCAN single point with electric field gradients (16 atoms, 288 k-points, spin-polarised): 1.7 min on 16 vCPUs (Intel Xeon)."]}}